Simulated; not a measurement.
{"formula": "Sc2CAs", "space_group": "P6_3/mmc", "property": "electric field gradients and quadrupole couplings", "method": {"name": "r²SCAN", "program": "dft", "known_error": "In our tests on 74 crystals, 83 quadrupole couplings of various elements lay typically 10% from the measured ones, and within 25% four times in five, though small ones can be far off."}, "notes": ["The gradients are for atoms at rest. Vzz is the tensor's principal value of largest size. A coupling is the size of eQVzz/h, for the isotope's tabulated quadrupole moment Q (Stone, IAEA, INDC(NDS)-0833, 2021)."], "caution": "Some of these results are doubtful; see the notes after them.", "structure": {"cell": {"a": 3.385, "c": 13.127}, "sites": [["Sc", "4f", "1/3", "2/3", 0.5935], ["C", "2a", 0, 0, 0], ["As", "2c", "1/3", "2/3", 0.25]], "relaxed_in": "r²SCAN", "starting_structure": "a calculated one from the Alexandria database"}, "values": {"sites": {"Sc": {"Vzz_1e21_V_per_m2": 0.02}, "C": {"Vzz_1e21_V_per_m2": 0.13, "asymmetry": 0.0}, "As": {"Vzz_1e21_V_per_m2": -21.9, "asymmetry": 0.0, "Vzz_axis": "along c", "isotope": "75As", "quadrupole_coupling_size_MHz": 165, "highest_NQR_line_MHz": 82.3}}}, "ground_state": {"method": "r²SCAN", "program": "dft", "energy_above_hull_meV_per_atom": 122, "magnetic_order": "none"}, "notes_on_the_results": {"notes": ["By Löwdin's projections, As's p orbital along the axis of Vzz holds 1.49 electrons, and the two across it 1.18 each on average. These counts move charge from anions to cations, so they compare only between sites with like neighbours, and to about 0.03 electron. In our tests such counts followed large changes of a gradient, but not always those of about 10%.", "At Sc and C, a coarser mesh of k-points may change the gradient by up to a quarter, or by 0.04 × 10²¹ V/m² where it is small.", "At Sc the asymmetry comes out as 0.00, and 45Sc's coupling and highest NQR line as 0.131 and 0.028 MHz. Only Vzz is given as a value, and it shows only that the gradient is near zero, since in a metal so small a one may be mostly the k-mesh's noise."]}, "run_times": {"this_property": ["r²SCAN single point with electric field gradients (8 atoms, 4,032 k-points): 7 s on 16 vCPUs (AMD EPYC).", "r²SCAN single point with electric field gradients (8 atoms, 1,805 k-points): 17 s on 4 vCPUs (Intel Xeon).", "r²SCAN single point (8 atoms, 900 k-points): 14 s on 4 vCPUs (Intel Xeon).", "Together these used 3.9 vCPU-minutes."]}}